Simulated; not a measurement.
{"formula": "C32H28Cu2N4O12", "space_group": "P-1", "property": "band gap", "method": {"name": "HSE06, without phonons or spin–orbit coupling", "program": "dft", "known_error": "In our tests on nine magnetic oxides of copper, HSE06's gap was always wider than the measured one, by 1.4 eV on average."}, "notes": ["The least direct gap is taken within one spin.", "Excitations within a partly filled d shell can absorb light far below this gap.", "Coordinates of k are in the reciprocal axes of the conventional cell.", "The remaining notes are on the crystal's structure and ground state.", "r²SCAN binds monovalent Cu in oxides too weakly against divalent Cu and the metal, by about 0.1 eV for each Cu atom in our test against measurement. So it makes Cu₂O unstable against CuO and Cu, though the real one is stable.", "r²SCAN+rVV10 can choose the wrong magnetic order, or give one to a crystal that really has none."], "caution": "The crystal's structure or ground state is in some doubt; see the notes after the results.", "structure": {"cell": {"a": 7.268, "b": 10.643, "c": 10.581, "alpha": 96.75, "beta": 103.03, "gamma": 109.28}, "sites": [["N", "2i", 0.0029, 0.1167, 0.451], ["N", "2i", 0.4658, 0.5395, 0.711], ["H", "2i", 0.0473, 0.0537, 0.6915], ["H", "2i", 0.0366, 0.3646, 0.2613], ["H", "2i", 0.0443, 0.956, 0.1054], ["H", "2i", 0.0665, 0.5019, 0.8752], ["H", "2i", 0.1963, 0.0762, 0.3465], ["H", "2i", 0.194, 0.867, 0.4385], ["H", "2i", 0.2392, 0.9954, 0.8202], ["H", "2i", 0.2506, 0.584, 0.5793], ["H", "2i", 0.2882, 0.0175, 0.5666], ["H", "2i", 0.3004, 0.6065, 0.9272], ["H", "2i", 0.3002, 0.492, 0.162], ["H", "2i", 0.3063, 0.1809, 0.1139], ["H", "2i", 0.3324, 0.7944, 0.8372], ["H", "2i", 0.5028, 0.2817, 0.5299], ["Cu", "2i", 0.2619, 0.4047, 0.7733], ["C", "2i", 0.0772, 0.0218, 0.3881], ["C", "2i", 0.0914, 0.2527, 0.4734], ["C", "2i", 0.0962, 0.7249, 0.1423], ["C", "2i", 0.1559, 0.9465, 0.4881], ["C", "2i", 0.1918, 0.3709, 0.2982], ["C", "2i", 0.2026, 0.9686, 0.1221], ["C", "2i", 0.2493, 0.3129, 0.4043], ["C", "2i", 0.2546, 0.855, 0.1373], ["C", "2i", 0.3382, 0.4431, 0.2428], ["C", "2i", 0.3487, 0.0941, 0.1292], ["C", "2i", 0.3961, 0.0055, 0.8341], ["C", "2i", 0.4105, 0.6, 0.6126], ["C", "2i", 0.4484, 0.8924, 0.8449], ["C", "2i", 0.4514, 0.325, 0.4474], ["C", "2i", 0.4569, 0.8666, 0.1543], ["C", "2i", 0.4722, 0.2514, 0.8443], ["O", "2i", 0.0419, 0.3317, 0.5419], ["O", "2i", 0.0551, 0.2637, 0.8223], ["O", "2i", 0.1237, 0.6162, 0.1152], ["O", "2i", 0.1875, 0.5534, 0.8458], ["O", "2i", 0.376, 0.2626, 0.7319], ["O", "2i", 0.4933, 0.326, 0.9507]], "relaxed_in": "r²SCAN+rVV10", "starting_structure": "a measured one from the Crystallography Open Database"}, "values": {"band_gap_eV": 3.99, "gap_type": "indirect, but nearly direct", "valence_top_at": "Γ", "conduction_bottom_at": "zone-boundary point k = (0.5, 0, 0)", "least_direct_gap_eV": 4.01, "least_direct_gap_at": "Γ", "sizes_of_the_largest_moments_within_atomic_spheres_μB": {"Cu": 0.75}}, "ground_state": {"method": "r²SCAN+rVV10", "program": "dft", "energy_above_hull_meV_per_atom": 212, "band_gap_eV": 1.87, "magnetic_order": "ferromagnetic", "kind_of_order_is_decided_in_this_method": false}, "notes_on_the_results": {"notes": ["Both edges belong to the minority spin.", "The remaining notes are on the crystal's structure and ground state.", "The magnetic order is undecided, since the lowest states are too close to rank with confidence."]}, "run_times": {"this_property": ["HSE06 single point with band energies (78 atoms, 12 k-points, bands at 7 k-points, spin-polarised): 83 s on 32 vCPUs (AMD EPYC)."]}}